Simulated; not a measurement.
{"formula": "Sr3(BO3)P", "space_group": "P6_3/mmc", "property": "vacancy", "of": {"defect": "P vacancy", "charge": 0}, "method": {"name": "r²SCAN supercell, relaxed in a fixed cell", "program": "dft", "known_error": "In 25 pure metals the vacancy's energy was 0.3 eV from the measured one on average and up to 1.1 eV off, and five vacancies other than O's in compounds with a gap were 0.2 to 1.1 eV too low; no alloy or metallic compound was checked, and of magnetic compounds only two oxides, whose O vacancies were 0.3 and 0.9 eV too high."}, "notes": ["It is in a supercell of 64 atoms that repeats every 10.5 Å.", "In the compound the chemical potential of P is at most its element's, and wherever it is lower, the vacancy costs less by as much.", "Only the neutral defect was calculated, though in a crystal with a gap a charged one may cost less.", "The remaining notes are on the crystal's structure and ground state.", "The gap in r²SCAN is typically 20 to 30% too narrow, by our tests."], "values": {"formation_energy_with_its_atom_put_in_its_element_eV": 4.74, "the_same_with_no_atom_moved_eV": 4.84, "element_as": "black P (space group Cmce; measured enthalpies usually start from red P or else from white P, which lies higher)", "change_of_net_moment_muB": 1.0}, "structure": {"cell": {"a": 5.262, "c": 12.742}, "sites": [["Sr", "2b", 0, 0, 0.25], ["Sr", "4f", "1/3", "2/3", 0.6009], ["B", "2c", "1/3", "2/3", 0.25], ["P", "2a", 0, 0, 0], ["O", "6h", 0.4845, 0.969, 0.25]], "relaxed_in": "r²SCAN", "starting_structure": "a measured one from the Crystallography Open Database"}, "ground_state": {"method": "r²SCAN", "program": "dft", "energy_above_hull_meV_per_atom": 0, "magnetic_order": "none"}, "notes_on_the_results": {"notes": ["Relaxing moves the nearest atoms: 8 Sr by 0.06 Å outwards on average.", "The crystal's gap in r²SCAN is 2.57 eV, and the vacancy leaves 2.0 electrons in it, about 1.1 eV above the valence band (from 0.6 to 1.3 eV in this cell), and 1.0 electrons in levels about 0.3 eV under the conduction band. In so small a cell, the vacancy's energy can lie 0.5 eV from a lone one's.", "A learned potential (PET-OMat) gave DFT its first guess, and found no other low minimum by pushing the atoms around this vacancy."]}, "run_times": {"this_property": ["The learned potential PET-OMat, relaxations of a supercell with a vacancy (63 atoms, 1 defect position): 53 s on 16 vCPUs (Intel Xeon).", "r²SCAN relaxation in a fixed cell, 3 runs (2×2×2 k-mesh): from 12 s (64 atoms, 4 steps) to 23 s (63 atoms, spin-polarised, 4 steps) on 16 vCPUs (AMD EPYC), summing to 50 s.", "r²SCAN single point, 4 runs (63 atoms, spin-polarised): from 18 s (2×2×2 k-mesh) to 26 s (3×3×3 k-mesh) on 16 vCPUs (AMD EPYC), summing to 90 s.", "r²SCAN single point (16 atoms, 108 k-points): 8 s on 4 vCPUs (AMD EPYC).", "r²SCAN single point (16 atoms, 32 k-points): 10 s on 4 vCPUs (AMD EPYC).", "Together these used 53 vCPU-minutes.", "Its runs, timed or not, include those on the perfect crystal, but not any shared ones behind its element's energy."]}}